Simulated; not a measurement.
{"series": "Ions by the loss of F from BFIₙ, in the gas", "what_changes": "the number of I ligands, n", "about": "These values are gathered from the members' own records, and the series may have further members that aren't given here. A pair of members is compared in the methods that have both. The methods disagree on it if two put it in opposite orders, each by more than any stated margin, and it's otherwise too close to tell if one is within that margin. Signs are counted likewise. A percentage is null where the mean size is within the margin. Agreement between methods doesn't show that they're right.", "quantities": [{"quantity": "the threshold at 0 K of dissociative attachment, with the electron on what is lost, in eV", "methods_and_checks": ["A threshold is the least energy that an electron has to bring for the parts at rest, with no barrier or resonance calculated, and a negative one means that the step gives out energy. Single points in PySCF, in a triple-zeta basis with diffuse functions (quadruple zeta for CCSD(T)), on ωB97X-D3(BJ) structures, with a shared spin–orbit shift and, unless the value is vertical, zero-point energy. A member may never have been made. Each ion has the lowest form that any start reached. Other isomers weren't searched for, and may lie lower. Thresholds of attachment aren't checked against measurements."], "members": [{"member": "e⁻ + BF → B + F⁻", "ωB97M-V": 4.55, "PBE0-D3(BJ)": 4.45, "r²SCAN-D4": 4.44, "B2GP-PLYP-D3(BJ)": 4.36, "CCSD(T)": 4.41}, {"member": "e⁻ + BFI → BI + F⁻", "ωB97M-V": 2.28, "PBE0-D3(BJ)": 2.59, "r²SCAN-D4": 2.7, "B2GP-PLYP-D3(BJ)": 2.38, "CCSD(T)": 2.16}, {"member": "e⁻ + BFI2 → BI2 + F⁻", "ωB97M-V": 3.67, "PBE0-D3(BJ)": 3.5, "r²SCAN-D4": 3.44, "B2GP-PLYP-D3(BJ)": 3.48, "CCSD(T)": 3.5}], "agreement": {"margin": 0.05, "all methods": {"on_each_member's_sign": {"agree": 3, "disagree": 0}, "on_each_pair's_order": {"agree": 3, "disagree": 0}}, "PBE0-D3(BJ) against ωB97M-V": {"on_each_member's_sign": {"agree": 3, "disagree": 0}, "on_each_pair's_order": {"agree": 3, "disagree": 0}, "mean_difference": 0.0133, "mean_absolute_difference_as_percent_of_the_mean_size": 5.5, "mean_absolute_difference_in_changes_between_members_as_percent_of_their_mean_size": 21.1}, "r²SCAN-D4 against ωB97M-V": {"on_each_member's_sign": {"agree": 3, "disagree": 0}, "on_each_pair's_order": {"agree": 3, "disagree": 0}, "mean_difference": 0.0267, "mean_absolute_difference_as_percent_of_the_mean_size": 7.2, "mean_absolute_difference_in_changes_between_members_as_percent_of_their_mean_size": 28.6}, "B2GP-PLYP-D3(BJ) against ωB97M-V": {"on_each_member's_sign": {"agree": 3, "disagree": 0}, "on_each_pair's_order": {"agree": 3, "disagree": 0}, "mean_difference": -0.0933, "mean_absolute_difference_as_percent_of_the_mean_size": 4.6, "mean_absolute_difference_in_changes_between_members_as_percent_of_their_mean_size": 12.8}, "CCSD(T) against ωB97M-V": {"on_each_member's_sign": {"agree": 3, "disagree": 0}, "on_each_pair's_order": {"agree": 3, "disagree": 0}, "mean_difference": -0.143, "mean_absolute_difference_as_percent_of_the_mean_size": 4.1, "mean_absolute_difference_in_changes_between_members_as_percent_of_their_mean_size": 2.2}}}, {"quantity": "the threshold at 0 K of dissociative ionisation, in eV", "methods_and_checks": ["A threshold is the least energy that an electron has to bring for the parts at rest, with no barrier or resonance calculated, and a negative one means that the step gives out energy. Single points in PySCF, in a triple-zeta basis with diffuse functions (quadruple zeta for CCSD(T)), on ωB97X-D3(BJ) structures, with a shared spin–orbit shift and, unless the value is vertical, zero-point energy. A member may never have been made. Each ion has the lowest form that any start reached. Other isomers weren't searched for, and may lie lower. The check that follows covers only the members that are marked as within it. On 16 measured thresholds of dissociative ionisation (of halomethanes, three hydrides and three carbonyls), ωB97M-V is off by a mean of 0.25 eV (2.1%), which passes the limit of 3% that was set beforehand, as do its trends."], "members": [{"member": "e⁻ + BF → B⁺ + F + 2 e⁻", "ωB97M-V": 16.13, "PBE0-D3(BJ)": 16.32, "r²SCAN-D4": 16.49, "B2GP-PLYP-D3(BJ)": 16.18, "CCSD(T)": 15.99}, {"member": "e⁻ + BFI → BI⁺ + F + 2 e⁻", "ωB97M-V": 14.89, "PBE0-D3(BJ)": 14.86, "r²SCAN-D4": 14.89, "B2GP-PLYP-D3(BJ)": 14.77, "CCSD(T)": 14.76}, {"member": "e⁻ + BFI2 → BI2⁺ + F + 2 e⁻", "ωB97M-V": 13.75, "PBE0-D3(BJ)": 13.61, "r²SCAN-D4": 13.64, "B2GP-PLYP-D3(BJ)": 13.55, "CCSD(T)": 13.64}], "agreement": {"margin": 0.05, "all methods": {"on_each_member's_sign": {"agree": 3, "disagree": 0}, "on_each_pair's_order": {"agree": 3, "disagree": 0}}, "PBE0-D3(BJ) against ωB97M-V": {"on_each_member's_sign": {"agree": 3, "disagree": 0}, "on_each_pair's_order": {"agree": 3, "disagree": 0}, "mean_difference": 0.00667, "mean_absolute_difference_as_percent_of_the_mean_size": 0.8, "mean_absolute_difference_in_changes_between_members_as_percent_of_their_mean_size": 13.9}, "r²SCAN-D4 against ωB97M-V": {"on_each_member's_sign": {"agree": 3, "disagree": 0}, "on_each_pair's_order": {"agree": 3, "disagree": 0}, "mean_difference": 0.0833, "mean_absolute_difference_as_percent_of_the_mean_size": 1.0, "mean_absolute_difference_in_changes_between_members_as_percent_of_their_mean_size": 19.7}, "B2GP-PLYP-D3(BJ) against ωB97M-V": {"on_each_member's_sign": {"agree": 3, "disagree": 0}, "on_each_pair's_order": {"agree": 3, "disagree": 0}, "mean_difference": -0.09, "mean_absolute_difference_as_percent_of_the_mean_size": 0.8, "mean_absolute_difference_in_changes_between_members_as_percent_of_their_mean_size": 10.5}, "CCSD(T) against ωB97M-V": {"on_each_member's_sign": {"agree": 3, "disagree": 0}, "on_each_pair's_order": {"agree": 3, "disagree": 0}, "mean_difference": -0.127, "mean_absolute_difference_as_percent_of_the_mean_size": 0.8, "mean_absolute_difference_in_changes_between_members_as_percent_of_their_mean_size": 1.3}}}, {"quantity": "the threshold at 0 K of dissociative attachment, with the electron on what remains, in eV", "methods_and_checks": ["A threshold is the least energy that an electron has to bring for the parts at rest, with no barrier or resonance calculated, and a negative one means that the step gives out energy. Single points in PySCF, in a triple-zeta basis with diffuse functions (quadruple zeta for CCSD(T)), on ωB97X-D3(BJ) structures, with a shared spin–orbit shift and, unless the value is vertical, zero-point energy. A member may never have been made. Each ion has the lowest form that any start reached. Other isomers weren't searched for, and may lie lower. Thresholds of attachment aren't checked against measurements."], "members": [{"member": "e⁻ + BF → B⁻ + F", "ωB97M-V": 7.56, "PBE0-D3(BJ)": 7.21, "r²SCAN-D4": 7.15, "B2GP-PLYP-D3(BJ)": 7.49, "CCSD(T)": 7.5}, {"member": "e⁻ + BFI → BI⁻ + F", "ωB97M-V": 5.06, "PBE0-D3(BJ)": 5.07, "r²SCAN-D4": 5.19, "B2GP-PLYP-D3(BJ)": 5.14, "CCSD(T)": 4.95}, {"member": "e⁻ + BFI2 → BI2⁻ + F", "ωB97M-V": 5.05, "PBE0-D3(BJ)": 5.0, "r²SCAN-D4": 5.06, "B2GP-PLYP-D3(BJ)": 5.09, "CCSD(T)": 4.89}], "agreement": {"margin": 0.05, "all methods": {"on_each_member's_sign": {"agree": 3, "disagree": 0}, "on_each_pair's_order": {"agree": 2, "disagree": 0, "too_close_to_tell": 1}}, "PBE0-D3(BJ) against ωB97M-V": {"on_each_member's_sign": {"agree": 3, "disagree": 0}, "on_each_pair's_order": {"agree": 2, "disagree": 0, "too_close_to_tell": 1}, "mean_difference": -0.13, "mean_absolute_difference_as_percent_of_the_mean_size": 2.3, "mean_absolute_difference_in_changes_between_members_as_percent_of_their_mean_size": 14.3}, "r²SCAN-D4 against ωB97M-V": {"on_each_member's_sign": {"agree": 3, "disagree": 0}, "on_each_pair's_order": {"agree": 2, "disagree": 0, "too_close_to_tell": 1}, "mean_difference": -0.09, "mean_absolute_difference_as_percent_of_the_mean_size": 3.1, "mean_absolute_difference_in_changes_between_members_as_percent_of_their_mean_size": 21.5}, "B2GP-PLYP-D3(BJ) against ωB97M-V": {"on_each_member's_sign": {"agree": 3, "disagree": 0}, "on_each_pair's_order": {"agree": 2, "disagree": 0, "too_close_to_tell": 1}, "mean_difference": 0.0167, "mean_absolute_difference_as_percent_of_the_mean_size": 1.1, "mean_absolute_difference_in_changes_between_members_as_percent_of_their_mean_size": 6.0}, "CCSD(T) against ωB97M-V": {"on_each_member's_sign": {"agree": 3, "disagree": 0}, "on_each_pair's_order": {"agree": 2, "disagree": 0, "too_close_to_tell": 1}, "mean_difference": -0.11, "mean_absolute_difference_as_percent_of_the_mean_size": 1.9, "mean_absolute_difference_in_changes_between_members_as_percent_of_their_mean_size": 4.0}}}]}